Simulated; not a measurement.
{"material": "amorphous SiO₂/largely crystalline HfO₂ with an oxide layer of Ta", "family": "dipole layers between amorphous silica and largely crystalline hafnia", "design": {"dopant": "Ta", "codopant": null, "share": 50}, "added_cations_1e14_per_cm2": {"Ta": 7.26}, "method": "Learned potentials made this structure. NEP89 quenched the two films, and PET-MAD relaxed them, and then, with every mass set to 25 u, melted the middle of the stack at 5000 K, held it at 3200 K for 4.5 ps, cooled it to 1400 K in 9 ps and then to 100 K, and relaxed it. r²SCAN at 500 eV (PAW, Γ point, dipole correction) then relaxed it for up to 12 steps, towards 0.12 eV/Å. Atoms tagged 0 stayed where the potentials put them, and those tagged 2 moved as one body. The undoped stacks' and crystalline oxides' values were calculated beforehand in the DFT code, with the same PAW files. A threshold shift is the vacuum step of a blank, which is the same stack with a layer of HfO₂, less this stack's.", "check_against_measurements": "This method missed its check: for six elements, differences between mean shifts were 0.32 V off, where 0.25 was allowed and predicting no change gives 0.44. That supports a large change's direction, and not its size. The other quantities are unchecked.", "limits": "There is no silicon channel, gate metal or fixed charge, and the layer was put at the interface by hand. The potentials have no explicit long-range electrostatics. PET-MAD's energies favour large dipoles more than r²SCAN's do, so it probably exaggerates differences between layers. The slab's free faces can set its gap. The melt's height is fixed by an assumed volume for each oxide, which the added thickness mostly repeats.", "note": "This is one small glass. Its step scatters from glass to glass by 0.6 to 1.2 V, depending on the layer, so only the mean of many is a prediction. A state's shares are as the DFT code divides it among the atoms, and another division would give other shares.", "zero_of_the_shifts": "The blank only adds HfO₂ to HfO₂, which should shift nothing, yet its vacuum step lies 0.26 ± 0.05 V from that of the stack with no layer, for an unknown cause. So the zero of these shifts is unsure by about that much, and those from the blank were mostly more negative than the measured ones. This layer's mean shift is negative from the blank and positive from the stack with no layer, so the calculation doesn't show which way it moves a threshold.", "threshold_shift_of_all_cells_V": {"mean": -0.119, "standard_error": 0.067, "cells": 127, "mean_from_the_stack_with_no_layer": 0.142}, "r2SCAN": {"vacuum_step_hafnia_less_silica_eV": -2.346, "slab_gap_eV": 3.943, "highest_filled_state_shares": {"O": 0.95, "Si": 0.01, "Hf": 0.01, "Ta": 0.02}, "lowest_empty_state_shares": {"O": 0.37, "Si": 0.0, "Hf": 0.19, "Ta": 0.44}, "threshold_shift_V": -0.04, "largest_force_left_eV_per_angstrom": 0.068, "dopants": {"Ta": {"effective_coordination_number": 4.98, "oxygen_bond_angstrom": 1.941, "share_of_its_oxygens_on_Si": 0.32, "share_of_its_oxygens_on_Hf": 0.66}}, "Si_O_Si_bridges": 40, "oxygens_on_one_Si": 16, "O_O_bonds": 0}, "structure_from_the_learned_potentials": {"cell_angstrom": [10.5, 10.5, 30.0], "elements": "O Si Si Si O O O Si O O O Si Si O Si O Si Si Si O Si O O Si O O O Si Si O O O O O Si O O Si O O Si O O O O Si O O Si O O O O Si O Si O O O Si Si O O Si O O O O O O O O Hf O O Hf O O O O Hf O O Hf Hf O Hf O O O Hf O Hf O O O O O Hf O Hf O O O Hf O O Hf O O Hf Hf O O Hf O O O O Hf Hf O O O O Hf O Hf O O Hf O O O Hf O O O Hf O Hf O O Hf Ta Ta Ta Ta O O O Ta O Ta O O O O O O O O Ta O O O O Ta O O O O", "tags": "1110001111100100011011100101100111000101100000110010101100000111001000012121221112122112221111122121211122121111212222112211112222121122222211211111111111111111111111111111", "positions_angstrom": [[2.248, 3.282, 16.549], [3.201, 3.462, 11.321], [6.346, 7.43, 9.345], [1.159, 3.825, 6.112], [6.919, 7.622, 6.128], [6.469, 1.469, 6.349], [10.128, 4.235, 10.051], [0.232, 4.236, 11.536], [2.21, 0.663, 13.285], [7.482, 10.433, 11.318], [6.653, 6.537, 10.67], [8.874, 3.632, 6.437], [10.361, 4.846, 8.613], [4.841, 4.174, 15.194], [3.841, 4.795, 5.916], [1.033, 4.197, 7.699], [7.846, 0.888, 7.027], [7.1, 0.946, 10.053], [4.651, 9.973, 10.038], [4.77, 3.497, 5.517], [9.316, 6.171, 13.419], [9.894, 0.805, 10.384], [2.848, 1.912, 11.107], [8.081, 8.376, 7.012], [1.217, 0.791, 8.349], [9.576, 5.581, 14.946], [1.856, 8.238, 7.53], [4.317, 4.902, 13.786], [0.502, 10.471, 9.588], [8.982, 2.022, 6.731], [10.392, 9.069, 8.981], [7.805, 5.923, 12.937], [5.442, 8.596, 9.989], [4.685, 5.115, 21.026], [2.26, 1.358, 7.246], [3.602, 4.779, 7.515], [3.718, 9.927, 8.739], [0.848, 1.016, 14.123], [2.317, 4.683, 5.324], [7.674, 2.33, 10.682], [5.448, 7.587, 16.059], [7.567, 8.204, 8.571], [1.594, 2.268, 6.097], [10.159, 4.002, 5.486], [4.715, 6.122, 5.594], [6.066, 3.047, 6.4], [1.824, 4.278, 11.391], [5.507, 0.835, 9.859], [0.318, 7.854, 8.005], [0.245, 6.421, 8.779], [1.585, 10.132, 10.773], [8.157, 9.908, 6.47], [5.253, 5.918, 12.964], [4.162, 3.597, 8.457], [10.037, 2.954, 12.225], [6.525, 6.721, 12.32], [7.372, 3.883, 5.876], [3.384, 2.216, 8.058], [7.768, 0.681, 8.612], [3.17, 9.232, 7.363], [5.41, 7.195, 6.604], [4.051, 3.945, 10.025], [10.374, 5.505, 12.426], [2.603, 0.443, 11.727], [5.585, 6.609, 8.119], [2.811, 0.039, 6.47], [3.998, 10.109, 11.539], [9.612, 7.793, 6.884], [8.996, 4.578, 7.76], [4.389, 8.449, 6.672], [5.712, 3.369, 7.972], [7.671, 1.413, 13.368], [4.193, 10.496, 24.248], [2.477, 8.618, 17.155], [5.666, 10.497, 22.863], [6.699, 10.128, 13.435], [2.901, 8.753, 24.62], [8.186, 6.995, 22.669], [6.497, 1.83, 16.996], [8.683, 3.413, 16.015], [3.438, 3.539, 20.422], [8.189, 3.496, 22.67], [6.413, 9.064, 21.046], [4.193, 3.496, 24.251], [6.778, 5.249, 23.154], [8.142, 7.572, 18.12], [9.687, 9.082, 17.945], [5.661, 6.997, 22.861], [0.094, 1.746, 24.671], [0.094, 8.747, 24.673], [0.18, 3.91, 15.932], [10.157, 5.116, 20.331], [9.005, 3.677, 20.736], [5.578, 6.834, 19.503], [2.183, 5.314, 20.892], [2.94, 10.497, 22.662], [5.341, 8.745, 24.676], [3.916, 9.036, 19.972], [9.445, 3.496, 24.251], [0.416, 7.688, 18.81], [1.527, 5.251, 23.149], [5.881, 0.022, 18.899], [0.954, 10.365, 18.596], [0.631, 0.035, 15.412], [1.531, 1.748, 23.147], [0.409, 7.0, 22.858], [1.606, 8.704, 20.995], [6.781, 1.746, 23.156], [4.017, 4.541, 18.367], [9.815, 1.827, 21.127], [4.906, 0.216, 20.688], [1.024, 5.643, 19.013], [5.665, 3.497, 22.864], [10.478, 2.326, 17.321], [1.53, 8.749, 23.146], [0.414, 10.498, 22.857], [0.092, 5.248, 24.673], [5.339, 5.248, 24.677], [8.548, 9.507, 19.561], [8.375, 6.082, 16.744], [9.443, 6.997, 24.25], [8.191, 10.49, 22.67], [1.766, 3.343, 19.207], [5.364, 3.122, 19.714], [6.652, 1.442, 21.119], [8.38, 0.61, 20.674], [2.938, 3.499, 22.666], [9.448, 10.494, 24.25], [8.152, 5.249, 24.624], [8.154, 1.749, 24.625], [1.783, 1.79, 17.969], [2.898, 5.253, 24.62], [2.713, 6.924, 19.109], [8.322, 2.446, 19.176], [6.779, 8.747, 23.154], [2.934, 7.006, 22.664], [0.413, 3.499, 22.858], [2.902, 1.75, 24.619], [4.19, 6.998, 24.249], [5.342, 1.746, 24.676], [3.769, 6.83, 20.766], [4.448, 6.507, 16.767], [8.152, 8.746, 24.626], [6.616, 8.519, 19.117], [2.626, 7.497, 15.669], [2.056, 8.816, 19.196], [3.568, 4.725, 16.549], [8.386, 2.081, 17.306], [5.503, 0.132, 15.064], [3.606, 0.954, 17.322], [5.72, 8.837, 17.141], [9.973, 9.102, 14.568], [6.841, 6.899, 15.686], [5.314, 0.369, 16.903], [1.359, 8.147, 14.548], [8.775, 0.269, 17.175], [9.686, 8.105, 16.183], [3.39, 1.498, 20.424], [1.906, 5.844, 16.728], [4.337, 8.155, 14.994], [10.161, 0.299, 13.185], [3.942, 3.73, 12.731], [8.888, 1.489, 11.943], [6.437, 8.259, 12.774], [7.124, 4.937, 17.877], [3.062, 5.668, 14.547], [0.671, 2.556, 14.534], [6.015, 4.833, 19.405], [7.321, 4.864, 20.781], [9.603, 7.759, 13.304], [8.162, 9.604, 14.59], [10.081, 5.159, 17.577]]}, "structure_after_r2SCAN": {"cell_angstrom": [10.5, 10.5, 30.0], "elements": "O Si Si Si O O O Si O O O Si Si O Si O Si Si Si O Si O O Si O O O Si Si O O O O O Si O O Si O O Si O O O O Si O O Si O O O O Si O Si O O O Si Si O O Si O O O O O O O O Hf O O Hf O O O O Hf O O Hf Hf O Hf O O O Hf O Hf O O O O O Hf O Hf O O O Hf O O Hf O O Hf Hf O O Hf O O O O Hf Hf O O O O Hf O Hf O O Hf O O O Hf O O O Hf O Hf O O Hf Ta Ta Ta Ta O O O Ta O Ta O O O O O O O O Ta O O O O Ta O O O O", "tags": "1110001111100100011011100101100111000101100000110010101100000111001000012121221112122112221111122121211122121111212222112211112222121122222211211111111111111111111111111111", "positions_angstrom": [[2.453, 3.412, 16.369], [3.336, 3.306, 11.298], [6.389, 7.376, 9.313], [1.159, 3.825, 6.112], [6.919, 7.622, 6.128], [6.469, 1.469, 6.349], [10.2, 4.171, 10.03], [0.323, 4.194, 11.499], [2.38, 0.573, 13.227], [7.582, 10.402, 11.286], [6.812, 6.441, 10.559], [8.874, 3.632, 6.437], [10.361, 4.846, 8.613], [5.078, 4.134, 15.08], [3.841, 4.795, 5.916], [1.033, 4.197, 7.699], [7.846, 0.888, 7.027], [7.124, 0.911, 10.055], [4.687, 9.872, 10.011], [4.77, 3.497, 5.517], [9.601, 6.218, 13.207], [9.959, 0.872, 10.377], [3.128, 1.744, 11.036], [8.081, 8.376, 7.012], [1.217, 0.791, 8.349], [9.88, 5.649, 14.729], [1.856, 8.238, 7.53], [4.568, 4.817, 13.658], [0.522, 10.466, 9.579], [8.982, 2.022, 6.731], [10.392, 9.069, 8.981], [8.113, 5.862, 12.737], [5.458, 8.493, 9.982], [5.04, 5.186, 20.781], [2.26, 1.358, 7.246], [3.602, 4.779, 7.515], [3.718, 9.927, 8.739], [1.041, 1.007, 14.037], [2.317, 4.683, 5.324], [7.658, 2.314, 10.685], [5.75, 7.622, 15.821], [7.567, 8.204, 8.571], [1.594, 2.268, 6.097], [10.159, 4.002, 5.486], [4.715, 6.122, 5.594], [6.066, 3.047, 6.4], [1.879, 3.93, 11.434], [5.54, 0.74, 9.899], [0.318, 7.854, 8.005], [0.245, 6.421, 8.779], [1.607, 10.103, 10.753], [8.157, 9.908, 6.47], [5.552, 5.77, 12.845], [4.162, 3.597, 8.457], [9.933, 3.116, 12.307], [6.778, 6.617, 12.194], [7.372, 3.883, 5.876], [3.384, 2.216, 8.058], [7.768, 0.681, 8.612], [3.17, 9.232, 7.363], [5.41, 7.195, 6.604], [4.084, 3.946, 10.02], [10.707, 5.601, 12.235], [2.717, 0.323, 11.671], [5.585, 6.609, 8.119], [2.811, 0.039, 6.47], [4.042, 9.9, 11.516], [9.612, 7.793, 6.884], [8.996, 4.578, 7.76], [4.389, 8.449, 6.672], [5.712, 3.369, 7.972], [7.785, 1.354, 13.35], [4.553, 10.581, 23.964], [2.807, 8.72, 16.881], [6.026, 10.582, 22.579], [6.855, 10.032, 13.298], [3.261, 8.838, 24.336], [8.546, 7.08, 22.385], [6.729, 1.88, 16.731], [8.943, 3.424, 15.712], [3.783, 3.611, 20.15], [8.549, 3.581, 22.386], [6.743, 9.113, 20.784], [4.553, 3.581, 23.967], [7.137, 5.334, 22.87], [8.469, 7.665, 17.88], [10.016, 9.194, 17.675], [6.02, 7.082, 22.577], [0.454, 1.831, 24.387], [0.454, 8.832, 24.389], [0.407, 3.952, 15.696], [10.503, 5.196, 20.075], [9.341, 3.757, 20.438], [5.901, 6.915, 19.223], [2.532, 5.407, 20.612], [3.3, 10.582, 22.378], [5.701, 8.83, 24.392], [4.225, 9.112, 19.739], [9.805, 3.581, 23.967], [0.736, 7.774, 18.546], [1.887, 5.336, 22.865], [6.192, 0.077, 18.651], [1.244, 10.436, 18.346], [0.814, 0.037, 15.326], [1.89, 1.833, 22.864], [0.769, 7.084, 22.574], [1.889, 8.828, 20.728], [7.14, 1.831, 22.872], [4.237, 4.651, 18.207], [10.163, 1.916, 20.845], [5.255, 0.273, 20.46], [1.344, 5.767, 18.748], [6.025, 3.582, 22.58], [10.702, 2.384, 17.105], [1.89, 8.834, 22.862], [0.774, 10.583, 22.573], [0.452, 5.333, 24.39], [5.699, 5.333, 24.393], [8.902, 9.584, 19.312], [8.702, 6.2, 16.51], [9.803, 7.082, 23.966], [8.551, 10.575, 22.386], [2.066, 3.323, 19.028], [5.709, 3.206, 19.39], [7.0, 1.521, 20.842], [8.732, 0.703, 20.386], [3.298, 3.584, 22.383], [9.808, 10.579, 23.966], [8.512, 5.334, 24.34], [8.514, 1.834, 24.341], [2.013, 1.866, 17.717], [3.258, 5.338, 24.336], [3.033, 7.036, 18.851], [8.615, 2.51, 18.91], [7.139, 8.832, 22.87], [3.294, 7.091, 22.38], [0.773, 3.584, 22.574], [3.262, 1.834, 24.335], [4.55, 7.084, 23.965], [5.702, 1.831, 24.392], [4.123, 6.895, 20.484], [4.772, 6.552, 16.552], [8.512, 8.831, 24.343], [6.949, 8.594, 18.852], [2.91, 7.582, 15.41], [2.382, 8.905, 18.946], [3.816, 4.819, 16.371], [8.614, 2.135, 17.035], [5.645, 0.146, 14.859], [3.856, 1.029, 17.144], [6.018, 8.883, 16.89], [10.174, 9.124, 14.349], [7.149, 6.942, 15.451], [5.547, 0.419, 16.688], [1.614, 8.212, 14.31], [9.003, 0.321, 16.917], [9.977, 8.113, 15.968], [3.79, 1.595, 20.283], [2.211, 6.0, 16.525], [4.651, 8.161, 14.728], [10.31, 0.357, 13.108], [4.116, 3.623, 12.67], [8.945, 1.567, 11.915], [6.674, 8.145, 12.658], [7.469, 5.007, 17.63], [3.34, 5.666, 14.374], [0.961, 2.564, 14.352], [6.355, 4.917, 19.154], [7.666, 4.955, 20.521], [9.829, 7.809, 13.063], [8.347, 9.53, 14.44], [10.396, 5.211, 17.331]]}, "run_times": ["melt and quench of 2 cells with the learned potential PET-MAD, 64 runs (172 atoms): 2,169 to 5,211 s each on 4 vCPUs (AMD EPYC, Intel Xeon).", "r²SCAN relaxation, 128 runs (172 atoms): 123 to 933 s each on 16 vCPUs (AMD EPYC, Intel Xeon).", "HSE06 single point, 4 runs (172 atoms): 501 to 856 s each on 16 vCPUs (AMD EPYC, Intel Xeon)."]}